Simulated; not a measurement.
{"formula": "Ca2RuPt3Si4", "space_group": "P-4m2", "property": "electric field gradients and quadrupole couplings", "method": {"name": "r²SCAN", "program": "dft", "known_error": "These runs use's own PAW data, which differ from the ground state's."}, "notes": ["The gradients are for atoms at rest. Vzz is the tensor's principal value of largest size. A coupling is the size of eQVzz/h, for the isotope's tabulated quadrupole moment Q (Stone, IAEA, INDC(NDS)-0833, 2021). A site's number counts its element's sites in the structure's order.", "Spin–orbit coupling is left out, which can move the gradients at and beside Pt. In our tests it moved some heavy elements' by next to nothing, and Bi's in Bi₂Se₃ by over half."], "caution": "Some of these results are doubtful; see the notes after them.", "values": {"sites": {"Ca": {"Vzz_1e21_V_per_m2": 0.84, "asymmetry": 0.28, "isotope": "43Ca", "quadrupole_coupling_size_MHz": 0.826, "highest_NQR_line_MHz": 0.176}, "Ru": {"Vzz_1e21_V_per_m2": 1.33, "asymmetry": 0.0, "isotope": "101Ru", "quadrupole_coupling_size_MHz": 14.8, "highest_NQR_line_MHz": 4.43}, "Pt1": {"Vzz_1e21_V_per_m2": 20.1, "asymmetry": 0.0, "Vzz_axis": "along c"}, "Pt2": {"Vzz_1e21_V_per_m2": -6.97, "asymmetry": 0.37, "Vzz_axis": "along c (towards a neighbouring Si)"}, "Si1": {"Vzz_1e21_V_per_m2": -3.04, "asymmetry": 0.0}, "Si2": {"Vzz_1e21_V_per_m2": -3.22, "asymmetry": 0.0}, "Si3": {"Vzz_1e21_V_per_m2": 1.73, "asymmetry": 0.24}}}, "structure": {"cell": {"a": 4.132, "c": 10.014}, "sites": [["Ca", "2g", 0, 0.5, 0.2512], ["Ru", "1a", 0, 0, 0], ["Pt", "1b", 0.5, 0.5, 0], ["Pt", "2g", 0, 0.5, 0.6286], ["Si", "1c", 0.5, 0.5, 0.5], ["Si", "1d", 0, 0, 0.5], ["Si", "2g", 0, 0.5, 0.8741]], "relaxed_in": "r²SCAN", "starting_structure": "a calculated one from the Alexandria database"}, "ground_state": {"method": "r²SCAN", "program": "dft", "energy_above_hull_meV_per_atom": 0, "magnetic_order": "none"}, "notes_on_the_results": {"notes": ["By Löwdin's projections in the DFT code, Pt1's d orbitals hold 8.94 electrons, and dxy + dx²−y² − (dxz + dyz)/2 − dz² is −0.14, with z along the axis of Vzz; Pt2's d orbitals hold 8.97 electrons, and dxy + dx²−y² − (dxz + dyz)/2 − dz² is −0.05, with z along the axis of Vzz. These counts move charge from anions to cations, so they compare only between sites with like neighbours, and to about 0.03 electron. A positive imbalance makes Vzz more positive, but uneven p orbitals, which aren't counted, often outweigh it.", "The gradient at Pt1 and Pt2 is what is left of large parts that cancel.", "At Ca, Ru, Si1, Si2 and Si3, a coarser mesh of k-points may change the gradient by up to a quarter, or by 0.04 × 10²¹ V/m² where it is small.", "We haven't compared a gradient at Pt1 and Pt2 with measurement, so the known error doesn't cover it."]}, "run_times": {"this_property": ["r²SCAN single point with electric field gradients (10 atoms, 2,312 k-points): 1.8 min on 4 vCPUs (Intel Xeon).", "r²SCAN single point with electric field gradients on a coarser k-mesh as a check (10 atoms, 1,152 k-points): 95 s on 4 vCPUs (Intel Xeon).", "r²SCAN single point (10 atoms, 576 k-points): 34 s on 4 vCPUs (AMD EPYC).", "Together these used 16 vCPU-minutes."]}}